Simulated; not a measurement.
{"formula": "Ca2Ge3", "space_group": "Cmcm", "property": "plasma frequency and Fermi velocity", "method": {"name": "r²SCAN", "program": "The DFT code and BoltzTraP2 26.3.1", "known_error": "In our tests on 28 metals, its plasma frequencies missed the measured ones by 13% in the median and were mostly too high, most of all in the magnets Fe and FeSn, at 1.7 and 2.6 times the measured."}, "notes": ["BoltzTraP2 interpolated the bands from 440 irreducible k-points. The sums over the Fermi surface are at 300 K, without spin–orbit coupling. The plasma frequency is Drude's, unscreened. All electrons are taken to have one mean free path λ, which isn't calculated. Correlations that make electrons heavier are left out."], "values": {"plasma_frequency_eV": 3.48, "rms_fermi_velocity_1e5_m_per_s": 5.74, "resistivity_times_mean_free_path_1e-16_ohm_m2": 25.4, "lowest_plasma_frequency_eV": 2.55, "highest_plasma_frequency_eV": 4.14, "resistivity_times_mean_free_path_along_best_axis_1e-16_ohm_m2": 18.8, "resistivity_times_mean_free_path_along_worst_axis_1e-16_ohm_m2": 39.9}, "structure": {"cell": {"a": 4.436, "b": 27.255, "c": 3.984}, "sites": [["Ca", "4c", 0, 0.0763, 0.25], ["Ca", "4c", 0, 0.7968, 0.25], ["Ge", "4c", 0, 0.3753, 0.25], ["Ge", "4c", 0, 0.4726, 0.25], ["Ge", "4c", 0, 0.6827, 0.25]], "relaxed_in": "r²SCAN", "starting_structure": "a calculated one from the Alexandria database"}, "ground_state": {"method": "r²SCAN", "program": "dft", "energy_above_hull_meV_per_atom": 89, "magnetic_order": "none"}, "notes_on_the_results": {"notes": ["The plasma frequency is 4.14 eV along c, 3.57 along a and 2.55 along b, with a root mean square of 3.48. On their own k-mesh, these sums have 0.34 states per eV and atom at the Fermi level.", "The resistivity times λ is 18.8 × 10⁻¹⁶ Ω m² along c, 25.0 along a and 39.9 along b, with a harmonic mean of 25.4."]}, "run_times": {"this_property": ["r²SCAN single point with band energies, 5 runs (10 atoms, 168 k-points): from 9 s (bands at 75 k-points) to 24 s (bands at 320 k-points) on 16 vCPUs (AMD EPYC), summing to 81 s.", "BoltzTraP2, band interpolation and Boltzmann transport, 3 runs (10 atoms, 6 bands): from 4 s (440 irreducible k-points) to 5 s (160 irreducible k-points) on 4 vCPUs (AMD EPYC), summing to 14 s.", "Together these used 23 vCPU-minutes."]}}